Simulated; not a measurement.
{"material": "amorphous SiO₂/largely crystalline HfO₂ with an oxide layer of 75% Ag and 25% Be", "family": "dipole layers between amorphous silica and largely crystalline hafnia", "design": {"dopant": "Be", "codopant": "Ag", "share": 75}, "added_cations_1e14_per_cm2": {"Ag": 5.44, "Be": 1.81}, "method": "Learned potentials made this structure. NEP89 quenched the two films, and PET-MAD relaxed them, and then, with every mass set to 25 u, melted the middle of the stack at 5000 K, held it at 3200 K for 4.5 ps, cooled it to 1400 K in 9 ps and then to 100 K, and relaxed it. r²SCAN at 500 eV (PAW, Γ point, dipole correction) then relaxed it for up to 12 steps, towards 0.12 eV/Å. Atoms tagged 0 stayed where the potentials put them, and those tagged 2 moved as one body. The undoped stacks' and crystalline oxides' values were calculated beforehand in the DFT code, with the same PAW files. A threshold shift is the vacuum step of a blank, which is the same stack with a layer of HfO₂, less this stack's.", "check_against_measurements": "This method missed its check: for six elements, differences between mean shifts were 0.32 V off, where 0.25 was allowed and predicting no change gives 0.44. That supports a large change's direction, and not its size. The other quantities are unchecked. No measured shift was compared for Ag. No measured shift was compared for Be.", "limits": "There is no silicon channel, gate metal or fixed charge, and the layer was put at the interface by hand. The potentials have no explicit long-range electrostatics. PET-MAD's energies favour large dipoles more than r²SCAN's do, so it probably exaggerates differences between layers. The slab's free faces can set its gap. The melt's height is fixed by an assumed volume for each oxide, which the added thickness mostly repeats.", "note": "This is one small glass. Its step scatters from glass to glass by 0.6 to 1.2 V, depending on the layer, so only the mean of many is a prediction. A state's shares are as the DFT code divides it among the atoms, and another division would give other shares.", "zero_of_the_shifts": "The blank only adds HfO₂ to HfO₂, which should shift nothing, yet its vacuum step lies 0.26 ± 0.05 V from that of the stack with no layer, for an unknown cause. So the zero of these shifts is unsure by about that much, and those from the blank were mostly more negative than the measured ones.", "threshold_shift_of_all_cells_V": {"mean": -0.872, "standard_error": 0.078, "cells": 122, "mean_from_the_stack_with_no_layer": -0.612}, "r2SCAN": {"vacuum_step_hafnia_less_silica_eV": 0.627, "slab_gap_eV": 1.562, "highest_filled_state_shares": {"O": 0.56, "Si": 0.0, "Hf": 0.03, "Ag": 0.4, "Be": 0.0}, "lowest_empty_state_shares": {"O": 0.48, "Si": 0.09, "Hf": 0.0, "Ag": 0.44, "Be": 0.0}, "threshold_shift_V": -1.654, "largest_force_left_eV_per_angstrom": 0.567, "dopants": {"Ag": {"effective_coordination_number": 3.14, "oxygen_bond_angstrom": 2.295, "share_of_its_oxygens_on_Si": 0.56, "share_of_its_oxygens_on_Hf": 0.44}, "Be": {"effective_coordination_number": 2.93, "oxygen_bond_angstrom": 1.561, "share_of_its_oxygens_on_Si": 0.0, "share_of_its_oxygens_on_Hf": 1.0}}, "Si_O_Si_bridges": 46, "oxygens_on_one_Si": 5, "O_O_bonds": 0}, "structure_from_the_learned_potentials": {"cell_angstrom": [10.5, 10.5, 28.0], "elements": "O Si O Si O O O O O O Si O Si O O O O Si O Si O O O Si O O Si O O O O Si Si Si O O Si O Si O O O O O O O Si Si Si O Si O Si Si O Si O O O O Si O Si Si O O O O O O Si O O Hf O O O O O O O Hf O O Hf O O Hf Hf Hf Hf O O O O O Hf O O O O O Hf O Hf Hf Hf O Hf O Hf Hf O O O Hf O Hf Hf O O O O Hf O O O O O O Hf O O Hf O O Hf O O Hf Hf O O O Ag Ag Ag O O Ag Ag Be O Ag O Be O", "tags": "1000110001011011010110111001100111110001110011100010011110000100000001001121121222111222111222112121122121211221121121122122122221122211211222111111111111111", "positions_angstrom": [[0.033, 4.426, 12.492], [8.499, 0.38, 6.352], [6.005, 5.307, 7.944], [9.253, 5.872, 6.887], [6.435, 1.283, 12.413], [6.678, 6.715, 10.784], [2.183, 1.842, 8.133], [8.112, 10.235, 7.795], [0.698, 2.908, 6.212], [6.391, 8.872, 9.151], [9.8, 2.844, 7.06], [0.587, 7.011, 10.175], [0.954, 1.856, 9.255], [5.594, 0.103, 7.326], [2.896, 5.941, 10.748], [8.916, 0.73, 11.453], [1.512, 9.627, 7.801], [7.147, 8.227, 10.43], [10.091, 1.973, 8.396], [9.542, 6.908, 9.726], [6.87, 4.015, 9.978], [7.318, 10.379, 5.34], [6.777, 0.863, 9.79], [3.823, 4.651, 11.243], [6.939, 9.39, 11.595], [7.854, 5.862, 6.055], [1.434, 7.113, 6.038], [0.812, 0.601, 10.264], [2.766, 8.334, 9.764], [1.994, 0.681, 5.772], [9.397, 4.352, 7.426], [1.636, 9.091, 13.406], [0.024, 0.617, 11.724], [1.076, 3.386, 11.825], [9.371, 6.294, 13.937], [4.303, 4.059, 9.696], [5.011, 2.874, 6.137], [5.503, 6.865, 5.837], [4.252, 7.87, 5.845], [8.941, 5.539, 10.302], [0.356, 9.841, 12.644], [0.997, 3.238, 10.153], [9.069, 6.907, 8.15], [4.816, 9.271, 5.129], [8.77, 8.208, 10.298], [2.662, 3.716, 11.985], [7.448, 5.239, 10.914], [2.5, 8.381, 8.193], [2.096, 2.129, 6.528], [8.59, 2.023, 6.33], [2.052, 7.317, 10.835], [5.71, 4.23, 5.556], [5.738, 3.947, 8.821], [9.157, 4.798, 13.366], [7.816, 4.763, 12.406], [7.297, 0.543, 11.327], [8.775, 3.833, 14.58], [1.685, 7.072, 7.657], [0.053, 6.23, 5.919], [9.991, 10.393, 6.046], [1.025, 9.971, 6.271], [5.062, 4.94, 12.151], [6.66, 10.376, 8.508], [6.28, 5.552, 6.343], [3.852, 8.416, 7.312], [5.303, 1.534, 5.255], [3.381, 3.003, 6.103], [5.571, 2.79, 7.682], [1.128, 8.597, 5.443], [0.639, 1.946, 12.435], [5.718, 0.02, 5.703], [2.946, 6.941, 5.352], [1.243, 0.017, 19.208], [10.12, 6.577, 18.699], [6.456, 9.2, 21.051], [4.696, 5.257, 19.203], [1.331, 7.787, 19.079], [6.454, 3.954, 21.053], [8.396, 1.092, 15.597], [8.206, 3.628, 22.863], [8.206, 8.879, 22.864], [4.704, 5.068, 21.346], [3.064, 8.101, 17.21], [6.329, 0.117, 17.369], [10.029, 1.377, 18.62], [9.955, 9.202, 21.048], [1.212, 1.185, 22.811], [8.204, 10.316, 21.338], [1.252, 4.022, 17.532], [2.957, 1.489, 18.72], [8.341, 2.855, 16.262], [9.958, 1.227, 20.857], [4.706, 1.185, 22.81], [2.952, 3.955, 21.053], [5.814, 5.699, 16.877], [1.105, 8.312, 14.748], [4.706, 10.315, 21.339], [4.621, 0.061, 19.275], [1.203, 3.625, 22.871], [8.235, 10.43, 19.131], [4.673, 2.601, 18.768], [6.455, 6.478, 20.861], [2.954, 7.731, 22.443], [10.385, 0.115, 17.009], [2.954, 2.478, 22.438], [4.621, 4.025, 17.115], [9.955, 2.481, 22.439], [10.229, 2.828, 16.972], [1.363, 9.251, 17.648], [1.201, 8.878, 22.865], [1.205, 5.066, 21.346], [10.047, 7.354, 15.477], [2.77, 2.762, 17.077], [2.958, 1.232, 20.851], [8.314, 2.439, 18.523], [3.036, 6.639, 18.718], [4.701, 3.626, 22.867], [6.342, 6.488, 18.633], [4.729, 9.278, 17.767], [9.958, 3.95, 21.052], [8.198, 1.188, 22.808], [1.178, 2.565, 19.033], [1.211, 6.438, 22.815], [1.204, 10.318, 21.338], [2.889, 5.291, 17.219], [2.96, 6.481, 20.859], [2.954, 9.206, 21.056], [9.955, 6.477, 20.861], [8.207, 6.437, 22.816], [1.148, 5.243, 19.197], [6.461, 1.63, 18.67], [6.453, 1.228, 20.852], [4.706, 8.875, 22.864], [6.456, 7.729, 22.443], [3.046, 0.062, 17.256], [6.436, 2.946, 16.994], [9.955, 7.734, 22.44], [4.693, 7.793, 19.1], [10.459, 5.671, 16.843], [6.453, 2.48, 22.436], [8.207, 5.067, 21.343], [4.705, 6.435, 22.82], [4.402, 3.616, 15.179], [8.9, 8.979, 15.317], [4.6, 0.3, 12.985], [5.708, 2.777, 13.771], [7.806, 9.152, 13.581], [2.792, 10.116, 13.772], [8.243, 5.79, 19.052], [5.414, 5.531, 14.377], [3.25, 1.577, 15.081], [7.404, 9.652, 18.069], [6.773, 8.286, 17.83], [2.203, 4.847, 8.606], [10.063, 8.107, 17.401], [9.25, 10.388, 15.922], [2.063, 7.93, 12.305]]}, "structure_after_r2SCAN": {"cell_angstrom": [10.5, 10.5, 28.0], "elements": "O Si O Si O O O O O O Si O Si O O O O Si O Si O O O Si O O Si O O O O Si Si Si O O Si O Si O O O O O O O Si Si Si O Si O Si Si O Si O O O O Si O Si Si O O O O O O Si O O Hf O O O O O O O Hf O O Hf O O Hf Hf Hf Hf O O O O O Hf O O O O O Hf O Hf Hf Hf O Hf O Hf Hf O O O Hf O Hf Hf O O O O Hf O O O O O O Hf O O Hf O O Hf O O Hf Hf O O O Ag Ag Ag O O Ag Ag Be O Ag O Be O", "tags": "1000110001011011010110111001100111110001110011100010011110000100000001001121121222111222111222112121122121211221121121122122122221122211211222111111111111111", "positions_angstrom": [[0.135, 4.57, 12.249], [8.499, 0.38, 6.352], [6.005, 5.307, 7.944], [9.253, 5.872, 6.887], [6.517, 1.404, 12.268], [6.562, 6.868, 10.863], [2.183, 1.842, 8.133], [8.112, 10.235, 7.795], [0.698, 2.908, 6.212], [6.38, 8.909, 9.178], [9.8, 2.844, 7.06], [0.524, 6.819, 10.13], [0.966, 1.863, 9.241], [5.594, 0.103, 7.326], [2.954, 5.984, 10.718], [9.003, 0.858, 11.404], [1.512, 9.627, 7.801], [7.158, 8.317, 10.494], [10.091, 1.973, 8.396], [9.422, 6.844, 9.767], [6.846, 3.972, 9.968], [7.318, 10.379, 5.34], [6.846, 0.91, 9.737], [3.91, 4.687, 11.086], [7.038, 9.508, 11.602], [7.854, 5.862, 6.055], [1.434, 7.113, 6.038], [0.875, 0.634, 10.268], [2.649, 8.327, 9.777], [1.994, 0.681, 5.772], [9.397, 4.352, 7.426], [1.667, 9.123, 13.302], [0.084, 0.713, 11.723], [1.191, 3.468, 11.747], [9.519, 6.587, 13.507], [4.24, 4.057, 9.558], [5.011, 2.874, 6.137], [5.503, 6.865, 5.837], [4.252, 7.87, 5.845], [8.649, 5.583, 10.345], [0.396, 9.944, 12.64], [1.08, 3.265, 10.088], [9.069, 6.907, 8.15], [4.816, 9.271, 5.129], [8.77, 8.237, 10.268], [2.793, 3.777, 11.914], [7.057, 5.274, 11.039], [2.5, 8.381, 8.193], [2.096, 2.129, 6.528], [8.59, 2.023, 6.33], [1.952, 7.252, 10.808], [5.71, 4.23, 5.556], [5.738, 3.947, 8.821], [9.296, 5.044, 13.124], [7.772, 4.853, 12.46], [7.409, 0.58, 11.262], [9.11, 4.166, 14.442], [1.685, 7.072, 7.657], [0.053, 6.23, 5.919], [9.991, 10.393, 6.046], [1.025, 9.971, 6.271], [5.325, 4.968, 11.729], [6.66, 10.376, 8.508], [6.28, 5.552, 6.343], [3.852, 8.416, 7.312], [5.303, 1.534, 5.255], [3.381, 3.003, 6.103], [5.571, 2.79, 7.682], [1.128, 8.597, 5.443], [0.74, 2.051, 12.394], [5.718, 0.02, 5.703], [2.946, 6.941, 5.352], [1.535, -0.002, 18.705], [10.399, 6.594, 18.266], [6.767, 9.162, 20.572], [5.001, 5.236, 18.719], [1.636, 7.79, 18.535], [6.764, 3.916, 20.573], [8.785, 1.323, 15.09], [8.517, 3.589, 22.384], [8.517, 8.841, 22.385], [5.015, 5.03, 20.866], [3.394, 8.078, 16.716], [6.631, 0.057, 16.738], [10.356, 1.396, 18.169], [10.266, 9.164, 20.568], [1.523, 1.147, 22.331], [8.515, 10.278, 20.858], [1.556, 4.062, 17.088], [3.252, 1.459, 18.265], [8.618, 3.015, 15.963], [10.269, 1.189, 20.377], [5.017, 1.147, 22.331], [3.263, 3.917, 20.574], [6.281, 5.59, 16.517], [1.188, 8.537, 14.765], [5.017, 10.277, 20.859], [5.003, 0.031, 18.765], [1.514, 3.587, 22.392], [8.462, 10.406, 18.583], [4.974, 2.551, 18.347], [6.766, 6.44, 20.382], [3.265, 7.693, 21.963], [10.704, 0.192, 16.517], [3.265, 2.44, 21.958], [4.915, 4.017, 16.777], [10.266, 2.443, 21.959], [10.525, 2.878, 16.593], [1.639, 9.23, 17.098], [1.512, 8.84, 22.386], [1.516, 5.028, 20.866], [9.967, 7.58, 15.205], [3.072, 2.764, 16.646], [3.268, 1.194, 20.371], [8.584, 2.434, 18.096], [3.326, 6.648, 18.248], [5.012, 3.587, 22.387], [6.67, 6.482, 18.232], [5.039, 9.214, 17.28], [10.269, 3.912, 20.572], [8.509, 1.15, 22.329], [1.502, 2.574, 18.585], [1.522, 6.4, 22.335], [1.515, 10.28, 20.858], [3.199, 5.298, 16.778], [3.27, 6.443, 20.379], [3.264, 9.168, 20.576], [10.266, 6.439, 20.382], [8.518, 6.399, 22.337], [1.459, 5.252, 18.737], [6.753, 1.523, 18.188], [6.764, 1.19, 20.373], [5.017, 8.837, 22.385], [6.767, 7.691, 21.963], [3.349, 0.038, 16.792], [6.669, 2.826, 16.53], [10.266, 7.696, 21.961], [4.998, 7.776, 18.643], [10.706, 5.788, 16.411], [6.764, 2.442, 21.956], [8.518, 5.029, 20.864], [5.016, 6.397, 22.341], [4.628, 3.912, 14.803], [8.899, 9.207, 15.046], [4.725, 0.199, 12.678], [5.661, 2.69, 13.614], [6.784, 10.689, 14.514], [2.944, 10.038, 13.451], [8.548, 5.736, 18.616], [6.402, 5.391, 14.286], [3.413, 1.496, 14.77], [7.775, 9.58, 17.442], [7.068, 8.235, 17.317], [2.045, 4.884, 8.61], [10.135, 8.216, 17.142], [9.55, 10.542, 15.472], [1.87, 7.843, 12.281]]}, "run_times": ["melt and quench of 2 cells with the learned potential PET-MAD, 64 runs (157 atoms): 2,013 to 5,368 s each on 4 vCPUs (AMD EPYC, Intel Xeon).", "r²SCAN relaxation, 124 runs (157 atoms): 107 to 749 s each on 16 vCPUs (AMD EPYC, Intel Xeon).", "HSE06 single point, 4 runs (157 atoms): 592 to 692 s each on 16 vCPUs (AMD EPYC)."]}